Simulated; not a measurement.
{"formula": "InGa3O6", "space_group": "P-1", "property": "point defect", "of": {"defect": "interstitial H"}, "method": {"name": "r²SCAN supercell at one k-point, searched from several starting structures in PBEsol, corrected for its size, and set against HSE06's band edges", "program": "VASP 6.6.1, with our DFT code for the band edges and the permittivity, and pydefect 0.10.1 for the correction", "known_error": "Hydrogen's levels were 0.07 eV from measured ones on average in eight semiconductors, though in wide gaps it came out deep where a shallow state is also seen; formation energies were 0.5 eV off for Schottky and Frenkel pairs, nearly all in halides, and a like calculation of neutral oxygen vacancies was 0.8 eV off."}, "notes": ["Charges from +1 to −1 were calculated, in a supercell of 80 atoms whose images lie 9.7 Å apart. There, at one mean-value k-point, away from Γ, VASP relaxed eleven defect structures with PBEsol, and then, with r²SCAN, the best at each charge that the defect held. A relaxation stops, often at its first step in the second functional, once it is predicted to gain under 4 meV more in the first or 8 meV in the second, and that gain is counted. One that runs out of steps may have up to 50 meV left. The size correction (after Kumagai and Oba) uses a static permittivity of 9.4 to 12.1 by axis.", "Only its likeliest places were calculated, so a lower one may have been missed. Only the nearest neighbours are listed, so longer bonds may be left out. HSE06 often makes so wide a gap too narrow, by a few tenths of an eV or, in the widest, by over 2 eV, so levels may lie further from one edge or both than is given, and one just inside the true gap may be missed. The edges' error also passes into the formation energies of charged states, and of those with a shallow or localised carrier.", "The remaining notes are on the crystal's structure and ground state.", "The gap in r²SCAN is typically 20 to 30% too narrow, by our tests."], "caution": "Some of these results are doubtful; see the notes after them.", "values": {"host_band_gap_eV": 3.76, "stable_charges": [1, 0], "transition_levels": [{"charges": "+1/0", "above_valence_band_eV": 3.73, "below_conduction_band_eV": 0.03, "kind": "shallow donor"}], "formation_energy_with_fermi_level_at_valence_band_top_eV": {"+1": -2.23, "0": 1.5}, "formation_energy_with_fermi_level_in_mid_gap_eV": -0.35, "growth_for_these_energies": {"favours_the_defect": "most", "chemical_potentials_from_elements_at_0_K_eV": {"H": -0.71}, "in_equilibrium_with": ["H₂ gas at 1000 K and 1 bar"]}}, "structure": {"cell": {"a": 6.289, "b": 6.498, "c": 6.677, "alpha": 72, "beta": 61.95, "gamma": 75.79}, "sites": [["In", "2i", 0.0768, 0.3118, 0.195], ["Ga", "2i", 0.1081, 0.1729, 0.7089], ["Ga", "2i", 0.4052, 0.8117, 0.2941], ["Ga", "2i", 0.4222, 0.6883, 0.8169], ["O", "2i", 0.0628, 0.6664, 0.0614], ["O", "2i", 0.1295, 0.9665, 0.2635], ["O", "2i", 0.2392, 0.3233, 0.4042], ["O", "2i", 0.3013, 0.6778, 0.6035], ["O", "2i", 0.3683, 0.0101, 0.7688], ["O", "2i", 0.4555, 0.3527, 0.9321]], "relaxed_in": "r²SCAN", "starting_structure": "an ordered model of a disordered alloy, made by putting other elements into a structure from the Materials Project or the Crystallography Open Database and relaxing it with the learned potential PET-OMat"}, "ground_state": {"method": "r²SCAN", "program": "our DFT code", "energy_above_hull_meV_per_atom": 12, "magnetic_order": "none"}, "notes_on_the_results": {"notes": ["Aligned by the mean electrostatic potential, HSE06's valence-band top lies 0.84 eV below r²SCAN's, and its conduction-band bottom 0.29 eV above r²SCAN's, whose gap is 2.63 eV with the supercell's settings. Unless it is said below, a deep level stays put while those edges move, so its depth changes by that edge's shift.", "The level (+1/0) is shallow: no deeper state of its electron was found by a search that began in PBEsol, and a hydrogen-like model with a calculated band mass of 0.25 free-electron masses binds it by roughly 0.03 eV.", "At a charge of +1, it has 1 O at 0.98 Å.", "With the Fermi level at the valence-band top, the formation energy is 6.50 eV at a charge of −1. By these runs that charge is never stable, and in a larger cell the defect may not keep it.", "H₂ is taken as no richer than at 1000 K and 1 bar, and all else is at 0 K. Steam and hydrogen's other gaseous compounds are counted only as solids at 0 K, so in a crystal that hydrogen reduces easily the true formation energy is higher. With the Fermi level less than 2.23 eV above the valence-band top its energy is below zero, so it would form until it had pushed the Fermi level back."]}, "run_times": {"this_property": ["Our DFT code, r²SCAN single point (20 atoms, 48 k-points): 10 s on 4 vCPUs (AMD EPYC).", "Our DFT code, HSE06 single point with band energies (20 atoms, 48 k-points, bands at 3 k-points): 2.9 min on 16 vCPUs (AMD EPYC).", "Our DFT code, r²SCAN single point with band energies (20 atoms, 100 k-points, bands at 4 k-points): 9 s on 16 vCPUs (AMD EPYC).", "Our DFT code, r²SCAN DFPT Γ-point phonons, permittivity and Born charges with their ground state (20 atoms, 80 k-points, 80-point k-mesh for the density and further k-points of its own for the field's response): 2.5 min on 16 vCPUs (AMD EPYC).", "pydefect, finite-size charge corrections, 11 runs: 2 to 3 s each on 4 vCPUs (AMD EPYC), summing to 30 s.", "Its runs, timed or not, include those on the perfect crystal, and any on an element, but not those behind its hull of competing phases."]}}